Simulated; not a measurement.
{"series": "Capture at the levels of Mn_Ga–Sc_Ga in wurtzite GaN", "what_changes": "the charge", "about": "These values are gathered from the members' own records, and the series may have further members that aren't given here. A pair of members is compared in the methods that have both. The methods disagree on it if two put it in opposite orders, each by more than any stated margin, and it's otherwise too close to tell if one is within that margin. Signs are counted likewise. A percentage is null where the mean size is within the margin. Agreement between methods doesn't show that they're right.", "quantities": [{"quantity": "the level above the valence band, in eV", "methods_and_checks": ["DFT, in supercells of 120 to 224 sites, with the screened hybrid HSE06, r²SCAN with 1/ε∞ of exact exchange (DD-r²SCAN), the middle-range hybrid HISS and plain r²SCAN. Each has its own band edges and its own curves, along the line between the two charges' minima. A small v is a vacancy. HSE06's levels passed their lab check, missing 55 measured ones, mostly in Si, Ge and GaN, by 0.13 eV on average (10% of the gap), while HISS's and r²SCAN's failed it. HSE06's differences within a host missed by 0.14 eV, nearly their own mean size, its only three in oxides were about 0.4 eV too shallow, and no gate oxide or silicon nitride was checked."], "members": [{"member": "(+2/+1)", "HSE06": 0.46, "DD-r²SCAN": 0.59, "HISS": 0.43, "r²SCAN": 0.39}, {"member": "(+1/0)", "HSE06": 0.88, "DD-r²SCAN": 1.05, "HISS": 0.88, "r²SCAN": 0.81}, {"member": "(0/-1)", "note": "Its own record has further notes.", "HSE06": 1.63, "DD-r²SCAN": 1.78, "HISS": 1.71, "r²SCAN": 1.43}], "agreement": {"margin": 0.03, "all methods": {"on_each_member's_sign": {"agree": 3, "disagree": 0}, "on_each_pair's_order": {"agree": 3, "disagree": 0}}, "DD-r²SCAN against HSE06": {"on_each_member's_sign": {"agree": 3, "disagree": 0}, "on_each_pair's_order": {"agree": 3, "disagree": 0}, "mean_difference": 0.15, "mean_absolute_difference_as_percent_of_the_mean_size": 15.2, "mean_absolute_difference_in_changes_between_members_as_percent_of_their_mean_size": 3.4}, "HISS against HSE06": {"on_each_member's_sign": {"agree": 3, "disagree": 0}, "on_each_pair's_order": {"agree": 3, "disagree": 0}, "mean_difference": 0.0167, "mean_absolute_difference_as_percent_of_the_mean_size": 3.7, "mean_absolute_difference_in_changes_between_members_as_percent_of_their_mean_size": 9.4}, "r²SCAN against HSE06": {"on_each_member's_sign": {"agree": 3, "disagree": 0}, "on_each_pair's_order": {"agree": 3, "disagree": 0}, "mean_difference": -0.113, "mean_absolute_difference_as_percent_of_the_mean_size": 11.4, "mean_absolute_difference_in_changes_between_members_as_percent_of_their_mean_size": 11.1}}}, {"quantity": "the mean of the two charges' relaxation energies, in eV", "methods_and_checks": ["DFT, in supercells of 120 to 224 sites, with the screened hybrid HSE06, r²SCAN with 1/ε∞ of exact exchange (DD-r²SCAN), the middle-range hybrid HISS and plain r²SCAN. Each has its own band edges and its own curves, along the line between the two charges' minima. A small v is a vacancy. These missed their lab check: 20 in HSE06, mostly in GaN, were too large by 0.17 eV on average (53% of their mean), as an offset and not a factor, though changes within a host were good to 28%."], "members": [{"member": "(+2/+1)", "HSE06": 0.7, "DD-r²SCAN": 0.69, "HISS": 0.74, "r²SCAN": 0.6}, {"member": "(+1/0)", "HSE06": 0.67, "DD-r²SCAN": 0.66, "HISS": 0.69, "r²SCAN": 0.61}, {"member": "(0/-1)", "note": "Its own record has further notes.", "HSE06": 0.7, "DD-r²SCAN": 0.7, "HISS": 0.79, "r²SCAN": 0.6}], "agreement": {"margin": 0.03, "all methods": {"on_each_member's_sign": {"agree": 3, "disagree": 0}, "on_each_pair's_order": {"agree": 0, "disagree": 0, "too_close_to_tell": 3}}, "DD-r²SCAN against HSE06": {"on_each_member's_sign": {"agree": 3, "disagree": 0}, "on_each_pair's_order": {"agree": 0, "disagree": 0, "too_close_to_tell": 3}, "mean_difference": -0.00667, "mean_absolute_difference_in_changes_between_members_as_percent_of_their_mean_size": null}, "HISS against HSE06": {"on_each_member's_sign": {"agree": 3, "disagree": 0}, "on_each_pair's_order": {"agree": 0, "disagree": 0, "too_close_to_tell": 3}, "mean_difference": 0.05, "mean_absolute_difference_as_percent_of_the_mean_size": 7.2, "mean_absolute_difference_in_changes_between_members_as_percent_of_their_mean_size": null}, "r²SCAN against HSE06": {"on_each_member's_sign": {"agree": 3, "disagree": 0}, "on_each_pair's_order": {"agree": 0, "disagree": 0, "too_close_to_tell": 3}, "mean_difference": -0.0867, "mean_absolute_difference_as_percent_of_the_mean_size": 12.6, "mean_absolute_difference_in_changes_between_members_as_percent_of_their_mean_size": null}}}, {"quantity": "the classical barrier to capturing an electron, in eV, where the level is in the gap and the curves give one under 2.5", "methods_and_checks": ["DFT, in supercells of 120 to 224 sites, with the screened hybrid HSE06, r²SCAN with 1/ε∞ of exact exchange (DD-r²SCAN), the middle-range hybrid HISS and plain r²SCAN. Each has its own band edges and its own curves, along the line between the two charges' minima. A small v is a vacancy. These missed their lab check: half of 16 in HSE06 were 0.12 to 2.3 eV where the measured activation energy is under 0.09, so a high one doesn't show that the real capture is slow."], "members": [{"member": "(+2/+1)", "note": "HSE06's, DD-r²SCAN's and r²SCAN's rest on an extended curve.", "r²SCAN": 0.71}, {"member": "(+1/0)", "note": "HSE06's, DD-r²SCAN's, HISS's and r²SCAN's rest on an extended curve.", "HSE06": 0.82}, {"member": "(0/-1)", "note": "Its own record has further notes.", "HSE06": 0.24, "DD-r²SCAN": 0.45, "HISS": 0.67, "r²SCAN": 0.04}]}, {"quantity": "the classical barrier to capturing a hole, in eV, where the level is in the gap and the curves give one under 2.5", "methods_and_checks": ["DFT, in supercells of 120 to 224 sites, with the screened hybrid HSE06, r²SCAN with 1/ε∞ of exact exchange (DD-r²SCAN), the middle-range hybrid HISS and plain r²SCAN. Each has its own band edges and its own curves, along the line between the two charges' minima. A small v is a vacancy. These missed their lab check: half of 16 in HSE06 were 0.12 to 2.3 eV where the measured activation energy is under 0.09, so a high one doesn't show that the real capture is slow."], "members": [{"member": "(+2/+1)", "HSE06": 0.02, "DD-r²SCAN": 0.0, "HISS": 0.02, "r²SCAN": 0.01}, {"member": "(+1/0)", "note": "HSE06's, DD-r²SCAN's and r²SCAN's rest on an extended curve.", "HSE06": 0.04, "DD-r²SCAN": 0.11, "HISS": 0.04, "r²SCAN": 0.03}, {"member": "(0/-1)", "note": "Its own record has further notes. HSE06's, DD-r²SCAN's, HISS's and r²SCAN's rest on an extended curve.", "HISS": 0.52}]}]}